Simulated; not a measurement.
{"formula": "V2SnC", "space_group": "R-3m", "property": "orbital make-up of the electronic states", "method": {"name": "r²SCAN, with Löwdin's projections of the states", "program": "our DFT code", "known_error": "In our tests on 61 crystals, our DFT code and VASP agreed within 0.05 eV on a centre and 1 point on a share nine times in ten, but another choice of orbitals often changes a share by 10 to 60% of itself, and typically moves a centre by 0.1 eV, or by 0.3 for an early metal's d and 0.7 for a metal's p."}, "notes": ["Our DFT code projects the states on free atoms' orbitals, made orthogonal by Löwdin's method, and our own script averages over energy, so counts and shares are approximate.", "A shell's centre is the mean energy of the middle 80% of its filled states, over all its element's atoms, and its marks are the means around their 10% and 90% points. Its count includes its share of the bonds, so a formally empty shell has one too.", "Energies are from the Fermi level, and states are counted down to −17 eV. A shell may have gaps between its marks, so its centre is a mean and needn't be a level. Weight in a distant band can pull a mark far out, and the centre too.", "Densities of states are of both spins, and are converged to about 5%, except beside narrow peaks and in dips. Those at the Fermi level are averaged over about 0.1 eV, so beside a steep edge they take in its tail.", "The rest of the states lies in shells that aren't named, such as most elements' outer s, or in no orbital, as between the atoms. Most metals' empty p shells aren't projected on, so their neighbours' counts and shares take in part of that weight.", "These states are calculated without spin–orbit coupling, which would split Sn 5p.", "The remaining notes are on the crystal's structure and ground state.", "r²SCAN puts grey tin, the reference for Sn, about 0.1 eV per atom too far below white tin, the metal (against the real difference in Mehl et al., arXiv:2010.07168). So a metal's formation energy can be about 0.1 eV too high for each Sn atom, as our fit to measured intermetallics also finds, with a wide scatter. That changes its energy above the hull only where elemental Sn is a competing phase.", "r²SCAN can give a metal moments that are too large, or that the real one lacks, and can choose the wrong order."], "caution": "The crystal's structure or ground state is in some doubt; see the notes after the results.", "values": {"filled_shells": {"V 3d": {"electrons_per_atom": 3.9, "centre_eV": -2.41, "lower_mark_eV": -6.1, "upper_mark_eV": -0.3}, "Sn 5s": {"electrons_per_atom": 1.4, "centre_eV": -7.67, "lower_mark_eV": -10.9, "upper_mark_eV": -3.0}, "Sn 5p": {"electrons_per_atom": 2.8, "centre_eV": -3.76, "lower_mark_eV": null, "upper_mark_eV": -1.3}, "C 2p": {"electrons_per_atom": 3.4, "centre_eV": -4.41, "lower_mark_eV": -5.7, "upper_mark_eV": -3.0}}, "states_at_the_fermi_level_per_eV_per_atom": 0.61, "mean_states_per_eV_per_atom_in_ranges_from_the_fermi_level": {"−1.5 to 0 eV": 0.55, "−0.3 to 0 eV": 0.72, "0 to 0.3 eV": 0.63, "0 to 1.5 eV": 0.82}, "shares_at_the_fermi_level_percent": {"V 3d": 81, "Sn 5p": 11, "C 2p": 3, "Sn 5s": 2, "the rest": 3}, "states_at_the_fermi_level_per_eV_per_atom_of_its_element": {"V 3d": 0.99, "Sn 5s": 0.04, "Sn 5p": 0.26, "C 2p": 0.075}}, "structure": {"cell": {"a": 3.099, "c": 19.867}, "sites": [["V", "6c", 0, 0, 0.2168], ["Sn", "3a", 0, 0, 0], ["C", "3b", 0, 0, 0.5]], "relaxed_in": "r²SCAN", "starting_structure": "a calculated one from the Alexandria database"}, "ground_state": {"method": "r²SCAN", "program": "our DFT code", "energy_above_hull_meV_per_atom": 58, "magnetic_order": "antiferromagnetic"}, "notes_on_the_results": {"notes": ["Part of Sn 5p lies far down, among the s bands, which pull its lower mark down to −8.7 eV, so that isn't given as a value.", "Within 1.5 eV of the Fermi level the density of states, per eV and atom and averaged over about 0.1 eV, is highest (1.21) at +1.10 eV. It stays above half of that from +0.53 to +1.38 eV. Within 1.5 eV of the Fermi level it is lowest (0.30) at −1.15 eV.", "The remaining notes are on the crystal's structure and ground state.", "The crystal's relaxation began in space group C2/m with 4 atoms in the primitive cell, and ended within 0.03 Å of the higher symmetry of space group R-3m.", "Another structure of this formula, one built by analogy with a form of Nb₂SnC, in space group P6_3/mmc, lies 13 meV per atom below the crystal."]}, "run_times": {"this_property": ["Our DFT code, r²SCAN single point with density of states (8 atoms, 507 k-points, 3,125-point k-mesh for the density of states, spin-polarised): 20 s on 16 vCPUs (AMD EPYC)."]}}